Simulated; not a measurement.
{"formula": "CaAl2SiN4", "space_group": "Pmn2_1", "property": "Pockels effect", "method": {"name": "r²SCAN perturbation theory for χ⁽²⁾, the Raman tensors, the Born charges and the vibrations at Γ, in a clamped cell at 0 K and at low optical frequency", "program": "The DFT code for χ⁽²⁾, the Raman tensors and the refractive indices for the vibrations, the Born charges and the clamped permittivity for the crystal's structure, with our own scripts for combining those by Veithen, Gonze and Ghosez's formula", "known_error": "In our tests on ten bulk crystals with gaps over 1.5 eV in r²SCAN, a main entry was typically 16% from the measured one and 0.6 to 1.3 times it, but three or four times off against films of AlN and GaN, and other entries were rougher."}, "notes": ["r is in Voigt's notation, with x, y and z along a, b and c. Symmetry gives the entries that aren't listed, and all change sign in the inverted crystal.", "Each largest value is over all polarisations of the light and directions of the field. The field's sense, which isn't given, is the one that makes r positive, and its parts' signs follow that.", "A field E changes the refractive index n by −n³rE/2.", "The remaining notes are on the crystal's structure and ground state.", "The gap in r²SCAN is typically 20 to 30% too narrow, by our tests."], "values": {"largest_r_pm_per_V": 0.38, "largest_n3r_pm_per_V": 3.59, "largest_n3r_over_the_permittivity_along_the_field_pm_per_V": 0.39, "of_the_largest_r": {"light_polarised": "along b", "field": "along c", "electrons_part_pm_per_V": -0.11, "ions_part_pm_per_V": 0.49, "clamped_permittivity_along_the_field": 9.29, "vibrations_that_give_most": [{"frequency_cm-1": 263, "part_pm_per_V": 0.35, "kinetic_energy": "73% on Ca, 11% on N and 10% on Al"}, {"frequency_cm-1": 705, "part_pm_per_V": 0.3, "kinetic_energy": "65% on N, 22% on Si and 12% on Al"}, {"frequency_cm-1": 610, "part_pm_per_V": 0.12, "kinetic_energy": "57% on N, 30% on Si and 11% on Al"}]}, "r_pm_per_V": {"r23": 0.38, "r42": 0.3, "r33": -0.13, "r51": -0.08, "r13": -0.07}, "electrons_parts_pm_per_V": {"r23": -0.11, "r42": -0.11, "r33": 0.15, "r51": -0.42, "r13": -0.41}, "ions_parts_pm_per_V": {"r23": 0.49, "r42": 0.41, "r33": -0.28, "r51": 0.35, "r13": 0.34}, "refractive_indices_for_light_polarised": {"along a": 2.123, "along b": 2.109, "along c": 2.095}}, "structure": {"cell": {"a": 6.695, "b": 5.359, "c": 5.097}, "sites": [["Ca", "2a", 0, 0.17, 0], ["Al", "4b", 0.2487, 0.3364, 0.4801], ["Si", "2a", 0, 0.8059, 0.4777], ["N", "2a", 0, 0.1369, 0.5259], ["N", "2a", 0, 0.7546, 0.1369], ["N", "4b", 0.2034, 0.656, 0.6167]], "relaxed_in": "r²SCAN", "starting_structure": "a calculated one from the Alexandria database"}, "ground_state": {"method": "r²SCAN", "program": "dft", "energy_above_hull_meV_per_atom": 91, "magnetic_order": "none"}, "notes_on_the_results": {"notes": ["The electrons' response keeps r²SCAN's own gap, which is about 3.8 eV on its k-mesh, though a mesh can miss the band edges. The cell is clamped, as above its acoustic resonances, so the part that a piezoelectric strain adds is left out.", "The product n³r is largest for about the same light and field as r.", "The ratio of n³r to the clamped permittivity along the field is largest for about the same light and field as r.", "The structure was relaxed with older ones. The vibrations and the Born charges have the older ones too."]}, "run_times": {"this_property": ["r²SCAN DFPT Γ-point phonons, permittivity and Born charges with their ground state (16 atoms, 54 k-points, further k-points of its own for the field's response): 33 s on 16 vCPUs (Intel Xeon).", "r²SCAN DFPT Raman tensors and χ⁽²⁾ with their ground state (16 atoms, 3×3×3 k-mesh, further k-points of its own for the field's response): 2.0 min on 16 vCPUs (Intel Xeon).", "Together these used 41 vCPU-minutes."]}}